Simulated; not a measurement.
{"formula": "C4H8Cl2NpO3", "space_group": "C2/c", "property": "band gap", "method": {"name": "HSE06, without phonons or spin–orbit coupling", "program": "dft", "known_error": "We have no test on such magnets, and in our tests on four magnetic dioxides of actinides HSE06 missed the measured gap by 0.3 eV on average."}, "notes": ["Spin–orbit coupling, which is left out, splits the 5f bands of neptunium, and may change this gap markedly.", "Coordinates of k are in the reciprocal axes of the conventional cell.", "The remaining notes are on the crystal's structure and ground state.", "A partly filled 5f shell has several states in r²SCAN, and a calculation can end in one that is up to 0.1 eV per atom above the lowest, with another gap and another ranking of the magnetic orders.", "The ground state's moments on neptunium are the spins alone, without the orbital moments that spin–orbit coupling brings. The real moments on neptunium, and their order, may be quite different, or they may vanish.", "r²SCAN puts the filled 5f levels of neptunium too high and the empty ones too low, so the real gap may be much wider than r²SCAN's.", "r²SCAN+rVV10 can choose the wrong magnetic order, or give one to a crystal that really has none."], "caution": "The crystal's structure or ground state is in some doubt; see the notes after the results.", "values": {"band_gap_eV": 3.04, "gap_type": "direct", "valence_top_at": "Γ", "conduction_bottom_at": "Γ", "least_direct_gap_eV": 3.04, "band_gap_with_spin_orbit_eV": null, "sizes_of_the_largest_moments_within_atomic_spheres_μB": {"Np": 0.79}}, "structure": {"cell": {"a": 10.532, "b": 9.938, "c": 8.681, "beta": 110.82}, "sites": [["Np", "4e", 0, 0.0586, 0.25], ["H", "8f", 0.0752, 0.4676, 0.9368], ["H", "8f", 0.1358, 0.4033, 0.786], ["H", "8f", 0.1582, 0.3712, 0.1881], ["H", "8f", 0.1972, 0.3375, 0.4016], ["C", "8f", 0.0731, 0.4812, 0.8112], ["C", "8f", 0.1217, 0.379, 0.2909], ["O", "4e", 0, 0.2946, 0.25], ["O", "8f", 0.1772, 0.0614, 0.3275], ["Cl", "8f", 0, 0.158, 0.5549]], "relaxed_in": "r²SCAN+rVV10", "starting_structure": "a measured one from the Crystallography Open Database"}, "ground_state": {"method": "r²SCAN+rVV10", "program": "dft", "energy_above_hull_meV_per_atom": 171, "band_gap_eV": 1.17, "band_gap_with_spin_orbit_eV": 0.86, "magnetic_order": "antiferromagnetic", "kind_of_order_is_decided_in_this_method": false}, "notes_on_the_results": {"notes": ["The conduction bands are as low at the zone-boundary point k = (0, 1, 0), to within 0.01 eV.", "HSE06 with spin–orbit coupling isn't set up here for magnets. The change that the coupling makes in r²SCAN+rVV10 would leave a gap of 2.73 eV, but what it does to this partly filled shell there needn't hold in HSE06.", "The remaining notes are on the crystal's structure and ground state.", "Its volume ends 6% smaller than in the measured structure from which it began. The calculation leaves out thermal and zero-point expansion.", "The magnetic order is undecided, since the lowest states are too close to rank with confidence.", "The gap depends on the order: in r²SCAN+rVV10 and on the same k-points, another state, with a net moment of 1.0 μB per formula unit, has a gap that is 0.15 eV narrower."]}, "run_times": {"this_property": ["HSE06 single point with band energies, 2 runs (36 atoms, 18 k-points, bands at 6 k-points, spin-polarised): 5.9 to 6.7 min each on 16 vCPUs (AMD EPYC).", "PBEsol+U single point, 2 runs (36 atoms, 9 k-points, spin-polarised): 20 to 29 s each on 4 vCPUs (AMD EPYC).", "PBEsol+U search for the lowest filling of the orbitals (36 atoms, 9 k-points, spin-polarised, light settings): 70 s on 4 vCPUs (AMD EPYC).", "Together these used 3.5 vCPU-hours."]}}